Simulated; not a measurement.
{"formula": "C13H16BNO2", "space_group": "C2/c", "property": "band gap", "method": {"name": "HSE06, without phonons or spin–orbit coupling, but for the values that name the coupling", "program": "dft", "known_error": "In our tests on crystals of molecules or rare-gas atoms, HSE06's gap was 2 to 4.6 eV narrower than our G₀W₀'s and 3.8 narrower than one measured band gap, though 0.3 above one edge of absorption."}, "notes": ["HSE06's band edges were sought on its k-mesh, at points where the ground state's bands lie at or near their edges, and where its own levels pointed to a narrower gap. So a place that symmetry doesn't fix is usually taken from those bands, and is only rough.", "Coordinates of k are in the reciprocal axes of the conventional cell."], "values": {"band_gap_eV": 4.69, "gap_type": "indirect", "valence_top_at": "near k = (0.4, 0, 0.13)", "conduction_bottom_at": "Γ", "least_direct_gap_eV": 4.72, "least_direct_gap_at": "near k = (0.24, 0, −0.02)", "band_gap_with_spin_orbit_eV": 4.69}, "structure": {"cell": {"a": 10.851, "b": 13.241, "c": 10.042, "beta": 120.77}, "sites": [["C", "4e", 0, 0.0821, 0.25], ["C", "4e", 0, 0.2925, 0.25], ["C", "4e", 0, 0.8895, 0.25], ["C", "8f", 0.0755, 0.2381, 0.3887], ["C", "8f", 0.0763, 0.1336, 0.3905], ["C", "8f", 0.0786, 0.4283, 0.8213], ["C", "8f", 0.1014, 0.3622, 0.9548], ["C", "8f", 0.1917, 0.4063, 0.7785], ["H", "8f", 0.0343, 0.3872, 1], ["H", "8f", 0.0758, 0.2837, 0.9173], ["H", "8f", 0.1349, 0.2786, 0.4972], ["H", "8f", 0.1365, 0.0917, 0.4975], ["H", "8f", 0.1775, 0.4527, 0.6816], ["H", "8f", 0.1888, 0.3268, 0.7482], ["H", "8f", 0.2135, 0.3659, 0.0479], ["H", "8f", 0.2025, 0.0785, 0.1209], ["B", "4e", 0, 0.4098, 0.25], ["O", "8f", 0.0985, 0.4661, 0.3727], ["N", "4e", 0, 0.9779, 0.25]], "relaxed_in": "r²SCAN+rVV10", "starting_structure": "a measured one from the Crystallography Open Database"}, "ground_state": {"method": "r²SCAN+rVV10", "program": "dft", "energy_above_hull_meV_per_atom": 209, "band_gap_eV": 3.9, "magnetic_order": "none"}, "notes_on_the_results": {"notes": ["Spin–orbit coupling doesn't change the gap in r²SCAN on this structure, and so is taken not to change HSE06's.", "The remaining notes are on the crystal's structure and ground state.", "Its volume ends 7% smaller than in the measured structure from which it began. The calculation leaves out thermal and zero-point expansion."]}, "run_times": {"this_property": ["HSE06 single point with band energies (66 atoms, 12 k-points, bands at 5 k-points): 22 s on 16 vCPUs (AMD EPYC).", "r²SCAN single point, 2 runs (66 atoms): 5 s (3×3×3 k-mesh) and 32 s (75 k-points) on 16 vCPUs.", "r²SCAN single point with band energies, 3 runs (66 atoms, 3×3×3 k-mesh): from 9 s (bands at 20 k-points) to 13 s (bands at 60 k-points) on 16 vCPUs (AMD EPYC), summing to 33 s.", "r²SCAN+SOC single point with band energies (66 atoms, 3×3×3 k-mesh, with a search for the band edges over many further k-points): 19 s on 16 vCPUs (AMD EPYC).", "Together these used 30 vCPU-minutes.", "Of these, the runs added for a study of the band edges with spin–orbit coupling (methods run: r²SCAN, r²SCAN+SOC) used 24 vCPU-minutes.", "A calculation may also rest on runs that weren't added for it."]}}